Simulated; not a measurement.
{"formula": "Ba2P2S6", "space_group": "P2_1/c", "property": "electronic permittivity and Born charges", "method": {"name": "HSE06 perturbation theory, with the ions held, on the structure from r²SCAN+rVV10", "program": "dft", "known_error": "In our tests of HSE06 on 19 crystals without moments, the electronic permittivity was typically 2% from the measured one, and at worst 35% too low."}, "notes": ["Those differ slightly, which adds to the error of any difference between the runs, and can by itself fail a check.", "The indices and the reflectance, at normal incidence, hold well below the gap and above the vibrations, and the polarisability is by Clausius and Mossotti's relation. A single permittivity is a mean over directions, and the single index and the reflectance follow from the mean electronic permittivity. The principal indices are listed lowest first, and the birefringence is their spread.", "Tensors have x along a and y in the plane of a and b, and a Born tensor is that of the atom at its site's listed position, with a row for each direction of the field. An element's sites are numbered in the structure's order.", "The structure's stability wasn't tested in HSE06.", "The remaining notes are on the crystal's structure and ground state.", "The gap in r²SCAN+rVV10 is typically 20 to 30% too narrow, by our tests."], "values": {"electronic_permittivity": 4.48, "refractive_index": 2.12, "principal_refractive_indices": [2.08, 2.106, 2.166], "birefringence": 0.086, "reflectance_below_the_gap": 0.129, "electronic_polarisability_Å3_per_formula_unit": 32.7, "electronic_permittivity_tensor": [[4.56, 0, -0.13], [0, 4.33, 0], [-0.13, 0, 4.57]], "born_charges_e": [{"site": "Ba", "mean": 2.68, "tensor": [[2.74, 0.11, -0.12], [0.13, 2.49, -0.18], [0, -0.3, 2.81]]}, {"site": "P", "mean": 1.91, "tensor": [[2.12, -0.24, -0.27], [-0.34, 1.65, -0.45], [-0.3, -0.38, 1.97]]}, {"site": "S1", "mean": -1.52, "tensor": [[-1.53, 0.45, 0.24], [0.49, -1.76, -0.03], [0.26, -0.02, -1.28]]}, {"site": "S2", "mean": -1.53, "tensor": [[-1.92, -0.11, 0.24], [-0.19, -1.14, 0.08], [0.17, 0.01, -1.52]]}, {"site": "S3", "mean": -1.54, "tensor": [[-1.41, -0.06, -0.09], [-0.08, -1.24, 0.23], [-0.13, 0.41, -1.98]]}]}, "structure": {"cell": {"a": 6.738, "b": 7.568, "c": 11.951, "beta": 123.17}, "sites": [["Ba", "4e", 0.2103, 0.0932, 0.2497], ["P", "4e", 0.1067, 0.6154, 0.061], ["S", "4e", 0.1369, 0.2054, 0.9622], ["S", "4e", 0.283, 0.7023, 0.9784], ["S", "4e", 0.3136, 0.5265, 0.2508]], "relaxed_in": "r²SCAN+rVV10", "starting_structure": "a measured one from the Crystallography Open Database"}, "ground_state": {"method": "r²SCAN+rVV10", "program": "dft", "energy_above_hull_meV_per_atom": 0, "magnetic_order": "none"}, "run_times": {"this_property": ["HSE06 single point (20 atoms, 6 k-points): 14 s on 16 vCPUs (AMD EPYC).", "HSE06 DFPT permittivity and Born charges with their ground state (20 atoms, 6 k-points): 9.3 min on 16 vCPUs (AMD EPYC).", "HSE06 DFPT permittivity and Born charges with their ground state (20 atoms, 24 k-points): 14 min on 32 vCPUs (Intel Xeon).", "r²SCAN DFPT permittivity and Born charges with their ground state (20 atoms, 6 k-points): 42 s on 16 vCPUs (AMD EPYC).", "r²SCAN DFPT permittivity and Born charges with their ground state (20 atoms, 24 k-points, further k-points of its own for the field's response): 24 s on 16 vCPUs (AMD EPYC).", "Together these used 10 vCPU-hours."]}}